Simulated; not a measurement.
{"formula": "Ta2Pd", "space_group": "P4/nmm", "property": "relaxed structure and formation energy", "method": {"name": "r²SCAN", "program": "dft", "known_error": "On alloys and other crystals with few anions or none in our tests, it missed measured formation enthalpies by 0.05 eV per atom and volumes by 1.5% on average. Its competing phases and elements may have used one too. Put on one zero, their energies agreed within 0.13 meV per atom in nine of ten, but about one magnetic run in fifty ended in another state."}, "notes": ["A learned potential took the relaxation's first steps, and DFT finished it. No distortion of lower symmetry was looked for, except any that an order of spins or orbitals brings, so the crystal may be unstable against one.", "The values with spin–orbit coupling rest on a further run, with no atom moved. All the others leave it out.", "The hull is built from a list of measured and predicted phases of these elements, in the same method. Most of those were relaxed by a learned potential and then loosely by DFT, which in a few left the potential's cell as it was.", "In our tests the cohesive energies of 22 transition metals missed by 0.4 eV per atom on average, and a compound carries its elements' errors in proportion.", "The states at the Fermi level are averaged over about 0.1 eV.", "A label such as Ta1 counts that element's sites, in the structure's order.", "The formation energy is relative to bcc Ta and fcc Pd (ferromagnetic in r²SCAN, unlike the real metal; the moments lower it by about 10 meV per atom)."], "values": {"formation_energy_eV_per_atom": -0.267, "energy_above_hull_meV_per_atom": 0, "cohesive_energy_eV_per_atom": 6.94, "band_gap_eV": 0.0, "states_at_fermi_level_per_eV_per_atom": 0.8, "unenhanced_sommerfeld_coefficient_mJ_per_K2_per_mol_of_atoms": 1.89, "density_g_per_cm3": 15.33, "volume_Å3_per_atom": 16.91, "magnetic_order": "none", "formation_energy_with_spin_orbit_eV_per_atom": -0.269, "band_gap_with_spin_orbit_eV": 0.0, "states_at_fermi_level_with_spin_orbit_per_eV_per_atom": 0.82, "dimensions_of_bonding": 3, "is_polar": false, "nearest_neighbours_Å": {"Ta–Pd": 2.71, "Ta–Ta": 2.82}, "neighbours": {"Ta1": "13 Ta (8 at 2.82 to 2.88 and 5 at 3.29 to 3.30 Å) and 1 Pd at 3.09 Å", "Ta2": "5 Pd (4 at 2.71 and 1 at 3.00 Å) and 9 Ta (4 at 2.88, 4 at 3.29 and 1 at 3.30 Å)", "Pd": "6 Ta (4 at 2.71, 1 at 3.00 and 1 at 3.09 Å) and 4 Pd at 2.82 Å"}, "lowest_mixture_of_other_formulas": [{"formula": "Ta5Pd2", "space_group": "I4/mmm", "share_of_atoms": 0.583, "formation_energy_eV_per_atom": -0.228, "structure_is_from": "Alexandria"}, {"formula": "Ta3Pd2", "space_group": "I4/mmm", "share_of_atoms": 0.417, "formation_energy_eV_per_atom": -0.308, "structure_is_from": "OQMD"}], "energy_above_that_mixture_meV_per_atom": -6}, "structure": {"origin_choice": 2, "cell": {"a": 3.286, "c": 9.398}, "sites": [["Ta", "2c", 0.25, 0.25, 0.0854], ["Ta", "2c", 0.25, 0.25, 0.7339], ["Pd", "2c", 0.25, 0.25, 0.4146]], "relaxed_in": "r²SCAN", "before_relaxation": {"source": "a calculated one from the Open Quantum Materials Database", "space_group": "P4/nmm", "origin_choice": 2, "cell": {"a": 3.302, "c": 9.446}, "sites": [["Ta", "2c", 0.25, 0.25, 0.0854], ["Ta", "2c", 0.25, 0.25, 0.7351], ["Pd", "2c", 0.25, 0.25, 0.4139]]}}, "notes_on_the_results": {"notes": ["Another structure of this formula, one built by analogy with a form of Nb₂Pd, in space group Fmmm, lies 36 meV per atom above the crystal.", "The relaxed crystal is itself among the listed phases, one from OQMD.", "No lower state came from starting with parallel or opposed spins."]}, "run_times": {"relaxation_and_ground_state": ["The learned potential PET-MAD, first guess at the structure, which DFT may not use (6 atoms): 10 s on 4 vCPUs (Intel Xeon).", "r²SCAN single point, 18 runs: from 5 s (6 atoms, 324 k-points, spin-polarised, light settings) to 21 s (12 atoms, 200 k-points, spin-polarised, light settings) on 4 vCPUs (AMD EPYC), summing to 2.9 min.", "r²SCAN relaxation (6 atoms, 384 k-points, 7 steps): 11 s on 4 vCPUs (AMD EPYC).", "r²SCAN relaxation (6 atoms, 864 k-points, 4 steps): 8 s on 16 vCPUs (AMD EPYC).", "r²SCAN single point with band energies (6 atoms, 432 k-points, bands at 205 k-points): 9 s on 4 vCPUs (AMD EPYC).", "r²SCAN single point with density of states (6 atoms, 243 k-points, 1,944-point k-mesh for the density of states): 5 s on 4 vCPUs (AMD EPYC).", "r²SCAN+SOC single point with density of states (6 atoms, 243 k-points, 1,944-point k-mesh for the density of states): 10 s on 16 vCPUs (AMD EPYC).", "Together these used 19 vCPU-minutes."]}}